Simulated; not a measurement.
{"formula": "SrPd2In5", "space_group": "Immm", "property": "plasma frequency and Fermi velocity", "method": {"name": "r²SCAN", "program": "The DFT code and BoltzTraP2 26.3.1", "known_error": "In our tests on 28 metals, its plasma frequencies missed the measured ones by 13% in the median and were mostly too high, most of all in the magnets Fe and FeSn, at 1.7 and 2.6 times the measured."}, "notes": ["BoltzTraP2 interpolated the bands from 1272 irreducible k-points. The sums over the Fermi surface are at 300 K, without spin–orbit coupling. The plasma frequency is Drude's, unscreened. All electrons are taken to have one mean free path λ, which isn't calculated. Correlations that make electrons heavier are left out."], "values": {"plasma_frequency_eV": 4.81, "rms_fermi_velocity_1e5_m_per_s": 8.58, "resistivity_times_mean_free_path_1e-16_ohm_m2": 19.3, "lowest_plasma_frequency_eV": 4.23, "highest_plasma_frequency_eV": 5.31, "resistivity_times_mean_free_path_along_best_axis_1e-16_ohm_m2": 16.2, "resistivity_times_mean_free_path_along_worst_axis_1e-16_ohm_m2": 24.6}, "structure": {"cell": {"a": 4.378, "b": 7.998, "c": 10.794}, "sites": [["Sr", "2a", 0, 0, 0], ["Pd", "4j", 0.5, 0, 0.2569], ["In", "2d", 0.5, 0, 0.5], ["In", "8l", 0, 0.1945, 0.3478]], "relaxed_in": "r²SCAN", "starting_structure": "a calculated one from the Alexandria database"}, "ground_state": {"method": "r²SCAN", "program": "dft", "energy_above_hull_meV_per_atom": 23, "magnetic_order": "none"}, "notes_on_the_results": {"notes": ["The plasma frequency is 5.31 eV along a, 4.83 along c and 4.23 along b, with a root mean square of 4.81.", "The resistivity times λ is 16.2 × 10⁻¹⁶ Ω m² along a, 18.8 along c and 24.6 along b, with a harmonic mean of 19.3."]}, "run_times": {"this_property": ["r²SCAN single point with band energies (8 atoms, 288 k-points, bands at 78 k-points): 17 s on 4 vCPUs (AMD EPYC).", "r²SCAN single point with band energies, 6 runs (8 atoms, 288 k-points): from 18 s (bands at 320 k-points) to 66 s (bands at 1,272 k-points) on 16 vCPUs (Intel Xeon), summing to 3.3 min.", "BoltzTraP2, band interpolation and Boltzmann transport, 4 runs (8 atoms, 6 bands): from 17 s (537 irreducible k-points) to 24 s (1,272 irreducible k-points) on 4 vCPUs (AMD EPYC), summing to 80 s.", "Together these used 60 vCPU-minutes."]}}